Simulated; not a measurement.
{"formula": "UPdSb2", "space_group": "P4/nmm", "property": "band gap", "method": {"name": "HSE06, without phonons or spin–orbit coupling", "program": "dft", "known_error": "In our tests HSE06 closed several narrow gaps, of up to 0.3 eV, and an optical one of 0.75 eV. A zero can also be false where the real crystal has a lower symmetry."}, "notes": ["The run keeps the crystal's symmetry, so it could miss a gap that needs orbitals or charges to order.", "The remaining notes are on the crystal's structure and ground state.", "A partly filled 5f shell has several states in r²SCAN, and a calculation can end in one that is up to 0.1 eV per atom above the lowest, with another gap and another ranking of the magnetic orders. In our tests, r²SCAN's volumes for metals with moments on uranium ran from 4% too small to 7% too large.", "DFT can miss strong correlation in the 5f bands of uranium, so the real states at the Fermi level may be quite different.", "r²SCAN can give a metal moments that are too large, or that the real one lacks, and can choose the wrong order."], "caution": "The crystal's structure or ground state is in some doubt; see the notes after the results.", "structure": {"origin_choice": 2, "cell": {"a": 4.398, "c": 9.807}, "sites": [["U", "2c", 0.25, 0.25, 0.2477], ["Pd", "2a", 0.75, 0.25, 0], ["Sb", "2b", 0.75, 0.25, 0.5], ["Sb", "2c", 0.25, 0.25, 0.834]], "relaxed_in": "r²SCAN", "starting_structure": "a calculated one from the Materials Project"}, "values": {"band_gap_eV": 0.0}, "ground_state": {"method": "r²SCAN", "program": "dft", "energy_above_hull_meV_per_atom": 0, "band_gap_eV": 0.0, "band_gap_with_spin_orbit_eV": 0.0, "magnetic_order": "antiferromagnetic"}, "notes_on_the_results": {"notes": ["The remaining notes are on the crystal's structure and ground state.", "The ground state's moments on uranium are the spins alone, without the orbital moments that spin–orbit coupling brings. The real moments on uranium, and their order, may be quite different, and in many such metals they vanish.", "A distortion to a lower symmetry strains the crystal by up to 1.1% and shifts atoms by up to 0.05 Å, which is averaged out in the structure that is given.", "Spin–orbit coupling takes the ground state's density of states at the Fermi level from 0.57 to 0.41 per eV per atom. So large a change may come from a sharp peak, and is then unreliable."]}, "run_times": {"this_property": ["HSE06 single point with band energies, 2 runs (8 atoms, 72 k-points, bands at 10 k-points, spin-polarised): 10 to 28 min each on 16 vCPUs.", "PBEsol+U single point, 3 runs (8 atoms, 18 k-points, spin-polarised): 16 s to 2.4 min each on 4 vCPUs (AMD EPYC), summing to 3.2 min.", "PBEsol+U search for the lowest filling of the orbitals (8 atoms, 18 k-points, spin-polarised, light settings): 2.5 min on 4 vCPUs (AMD EPYC).", "Together these used 10 vCPU-hours."]}}